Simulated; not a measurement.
{"material": "amorphous SiO₂/largely crystalline HfO₂ with an oxide layer of 75% Ba and 25% Tb", "family": "dipole layers between amorphous silica and largely crystalline hafnia", "design": {"dopant": "Tb", "codopant": "Ba", "share": 75}, "added_cations_1e14_per_cm2": {"Ba": 5.44, "Tb": 1.81}, "method": "Learned potentials made this structure. NEP89 quenched the two films, and PET-MAD relaxed them, and then, with every mass set to 25 u, melted the middle of the stack at 5000 K, held it at 3200 K for 4.5 ps, cooled it to 1400 K in 9 ps and then to 100 K, and relaxed it. r²SCAN in our DFT code at 500 eV (PAW, Γ point, dipole correction) then relaxed it for up to 12 steps, towards 0.12 eV/Å. Atoms tagged 0 stayed where the potentials put them, and those tagged 2 moved as one body. The undoped stacks' and crystalline oxides' values were calculated beforehand in our DFT code, with the same PAW files. A threshold shift is the vacuum step of a blank, which is the same stack with a layer of HfO₂, less this stack's. The learned potential is poor for open 4f shells, so it melted Y in place of Tb, and only the DFT relaxation tells the two apart. There Tb is trivalent, with its 4f electrons held in the core, so their levels are left out of the gap.", "check_against_measurements": "This method missed its check: for six elements, differences between mean shifts were 0.32 V off, where 0.25 was allowed and predicting no change gives 0.44. That supports a large change's direction, and not its size. The other quantities are unchecked. No measured shift was compared for Ba. No measured shift was compared for Tb.", "limits": "There is no silicon channel, gate metal or fixed charge, and the layer was put at the interface by hand. The potentials have no explicit long-range electrostatics. PET-MAD's energies favour large dipoles more than r²SCAN's do, so it probably exaggerates differences between layers. The slab's free faces can set its gap. The melt's height is fixed by an assumed volume for each oxide, which the added thickness mostly repeats.", "note": "This is one small glass. Its step scatters from glass to glass by 0.6 to 1.2 V, depending on the layer, so only the mean of many is a prediction. A state's shares are as our DFT code divides it among the atoms, and another division would give other shares.", "caution": "Some of these results are doubtful; see the notes after them.", "zero_of_the_shifts": "The blank only adds HfO₂ to HfO₂, which should shift nothing, yet its vacuum step lies 0.26 ± 0.05 V from that of the stack with no layer, for an unknown cause. So the zero of these shifts is unsure by about that much, and those from the blank were mostly more negative than the measured ones.", "threshold_shift_of_all_cells_V": {"mean": -1.059, "standard_error": 0.084, "cells": 127, "mean_from_the_stack_with_no_layer": -0.798}, "r2SCAN": {"vacuum_step_hafnia_less_silica_eV": 1.507, "slab_gap_eV": 2.635, "highest_filled_state_shares": {"Si": 0.0, "O": 0.95, "Hf": 0.04, "Tb": 0.0, "Ba": 0.01}, "lowest_empty_state_shares": {"Si": 0.23, "O": 0.71, "Hf": 0.0, "Tb": 0.0, "Ba": 0.06}, "threshold_shift_V": -3.201, "largest_force_left_eV_per_angstrom": 0.116, "dopants": {"Ba": {"effective_coordination_number": 5.24, "oxygen_bond_angstrom": 2.682, "share_of_its_oxygens_on_Si": 0.56, "share_of_its_oxygens_on_Hf": 0.53}, "Tb": {"effective_coordination_number": 5.19, "oxygen_bond_angstrom": 2.282, "share_of_its_oxygens_on_Si": 0.5, "share_of_its_oxygens_on_Hf": 0.6}}, "Si_O_Si_bridges": 41, "oxygens_on_one_Si": 14, "O_O_bonds": 0}, "structure_from_the_learned_potentials": {"cell_angstrom": [10.5, 10.5, 30.0], "elements": "Si O O O O O Si O O O O O Si Si O Si O O O Si O O O Si O Si Si Si O O Si Si O Si Si Si O O O Si Si O Si O O Si O O O O O Si O Si O O O O Si O Si O Si O O O O O O O O O O O O O O O Hf Hf O O O O O Hf Hf Hf Hf O O O O O O O Hf O Hf Hf O Hf O Hf Hf O O O O O Hf O O O O O O Hf O O O Hf O O Hf Hf O Hf O O Hf O Hf Hf O Hf O O O O O O Hf Hf O Tb O O Ba O Ba Ba Ba Tb O Ba O O O Ba O", "tags": "11011111001111111000010010000111011000100000100000101010101000101110011111122212122121211121221121222221222111211212211212111112221221221112221111111111111111111", "positions_angstrom": [[0.176, 1.737, 11.989], [1.474, 7.294, 18.955], [5.498, 1.942, 8.0], [5.135, 8.736, 12.119], [10.205, 3.006, 12.777], [5.096, 9.844, 14.667], [2.538, 6.763, 9.676], [6.579, 7.057, 17.453], [8.62, 5.064, 6.901], [3.021, 6.167, 8.207], [4.416, 0.657, 12.464], [5.19, 5.173, 13.462], [5.082, 8.042, 10.687], [5.594, 3.851, 12.656], [4.199, 3.174, 12.067], [9.036, 7.134, 13.34], [6.604, 4.306, 11.358], [2.45, 4.68, 5.998], [6.457, 4.384, 8.229], [3.416, 8.642, 6.462], [3.221, 0.674, 7.64], [8.054, 5.757, 9.576], [1.993, 8.897, 7.257], [6.089, 3.212, 7.178], [6.98, 10.446, 12.685], [8.752, 9.887, 7.523], [2.376, 6.126, 6.692], [6.188, 8.374, 8.012], [5.011, 3.895, 6.175], [3.898, 1.541, 10.112], [8.552, 10.334, 13.33], [5.402, 9.992, 13.128], [9.232, 0.253, 6.223], [7.127, 5.825, 10.974], [0.351, 3.512, 17.106], [0.744, 7.982, 7.784], [3.233, 3.182, 7.993], [9.786, 8.64, 7.695], [1.08, 7.533, 9.313], [7.53, 5.58, 8.017], [8.826, 3.444, 6.802], [0.48, 1.343, 7.841], [0.002, 1.269, 6.281], [3.533, 9.895, 5.431], [2.337, 5.66, 10.758], [3.462, 3.5, 6.394], [7.404, 2.807, 6.33], [4.726, 8.61, 7.395], [8.807, 0.345, 8.842], [3.287, 2.171, 5.487], [5.733, 6.569, 10.728], [3.953, 1.818, 8.542], [9.686, 0.426, 12.249], [2.821, 0.724, 6.034], [1.872, 1.571, 11.942], [9.991, 2.781, 5.874], [6.528, 2.78, 13.367], [9.069, 2.975, 8.344], [5.626, 5.83, 14.905], [6.768, 6.92, 7.594], [9.789, 1.638, 8.901], [0.836, 6.633, 6.854], [3.486, 1.744, 11.722], [7.237, 9.408, 7.349], [3.595, 7.952, 10.095], [10.298, 1.99, 10.362], [0.056, 6.826, 12.958], [3.229, 7.18, 5.78], [1.272, 0.677, 5.52], [8.108, 6.519, 12.032], [5.945, 7.388, 14.754], [6.075, 8.797, 9.587], [0.75, 5.378, 20.37], [8.754, 5.557, 20.981], [8.997, 2.109, 20.832], [10.08, 5.361, 24.52], [2.023, 5.367, 24.559], [7.592, 3.618, 22.751], [2.372, 10.49, 20.369], [0.875, 0.111, 24.14], [9.195, 7.085, 18.794], [10.118, 3.61, 22.562], [2.025, 8.86, 24.559], [10.354, 9.931, 18.354], [4.825, 5.373, 24.501], [9.74, 0.051, 20.214], [3.456, 8.865, 23.024], [7.904, 2.626, 18.855], [10.431, 7.288, 20.415], [8.11, 0.58, 19.085], [4.827, 1.872, 24.502], [10.032, 3.244, 18.586], [10.117, 7.112, 22.563], [4.866, 7.117, 22.542], [0.051, 7.729, 16.408], [5.758, 5.339, 19.91], [8.708, 5.368, 23.047], [0.889, 1.342, 20.47], [8.708, 1.868, 23.046], [0.876, 7.113, 24.141], [7.594, 7.12, 22.751], [6.116, 0.121, 24.134], [4.825, 8.87, 24.498], [1.291, 8.734, 17.618], [0.877, 3.612, 24.141], [2.337, 0.113, 22.741], [4.865, 3.616, 22.546], [3.99, 6.639, 18.488], [6.601, 4.782, 15.735], [3.484, 5.392, 20.898], [6.118, 3.619, 24.134], [1.258, 4.892, 17.308], [3.655, 8.893, 20.895], [7.265, 5.37, 24.564], [3.679, 1.646, 20.881], [2.34, 3.616, 22.744], [10.081, 8.869, 24.518], [4.901, 8.372, 16.29], [2.21, 3.462, 19.751], [2.027, 1.862, 24.559], [7.536, 2.155, 16.976], [6.118, 7.12, 24.131], [6.332, 7.899, 20.19], [5.511, 9.806, 17.397], [4.568, 7.113, 20.381], [2.306, 5.358, 18.95], [8.577, 0.747, 14.627], [3.457, 1.865, 23.027], [7.268, 1.872, 24.569], [7.59, 0.122, 22.752], [0.32, 3.327, 20.513], [7.265, 8.872, 24.565], [3.456, 5.368, 23.026], [4.39, 3.497, 20.274], [2.337, 7.115, 22.74], [8.708, 8.871, 23.045], [0.903, 9.142, 20.667], [1.22, 2.299, 16.596], [2.882, 8.498, 16.268], [4.864, 0.118, 22.545], [10.085, 1.862, 24.515], [10.116, 0.109, 22.56], [7.538, 6.378, 19.704], [5.557, 5.293, 17.676], [8.768, 8.754, 13.488], [8.063, 2.927, 15.085], [2.638, 10.255, 18.472], [4.104, 3.961, 18.268], [1.732, 6.41, 14.985], [6.081, 2.572, 19.674], [8.166, 9.891, 16.871], [5.905, 10.432, 20.131], [3.587, 1.451, 16.875], [8.794, 6.136, 16.734], [8.885, 8.812, 20.933], [0.032, 5.091, 11.157], [8.553, 6.355, 14.628], [9.662, 4.084, 16.111], [4.353, 5.85, 15.955], [6.946, 1.63, 10.779], [7.582, 4.748, 18.285]]}, "structure_after_r2SCAN": {"cell_angstrom": [10.5, 10.5, 30.0], "elements": "Si O O O O O Si O O O O O Si Si O Si O O O Si O O O Si O Si Si Si O O Si Si O Si Si Si O O O Si Si O Si O O Si O O O O O Si O Si O O O O Si O Si O Si O O O O O O O O O O O O O O O Hf Hf O O O O O Hf Hf Hf Hf O O O O O O O Hf O Hf Hf O Hf O Hf Hf O O O O O Hf O O O O O O Hf O O O Hf O O Hf Hf O Hf O O Hf O Hf Hf O Hf O O O O O O Hf Hf O Tb O O Ba O Ba Ba Ba Tb O Ba O O O Ba O", "tags": "11011111001111111000010010000111011000100000100000101010101000101110011111122212122121211121221121222221222111211212211212111112221221221112221111111111111111111", "positions_angstrom": [[0.205, 1.568, 11.977], [1.751, 7.049, 18.807], [5.498, 1.942, 8.0], [5.156, 8.56, 12.134], [10.192, 2.801, 12.802], [5.126, 9.712, 14.649], [2.516, 6.717, 9.686], [6.868, 6.814, 17.302], [8.62, 5.064, 6.901], [3.021, 6.167, 8.207], [4.521, 0.499, 12.354], [5.363, 5.06, 13.374], [5.105, 7.927, 10.684], [5.685, 3.708, 12.597], [4.236, 3.042, 12.104], [9.144, 6.94, 13.278], [6.635, 4.168, 11.248], [2.45, 4.68, 5.998], [6.457, 4.384, 8.229], [3.416, 8.642, 6.462], [3.221, 0.674, 7.64], [8.101, 5.709, 9.544], [1.993, 8.897, 7.257], [6.089, 3.212, 7.178], [7.047, 10.224, 12.653], [8.752, 9.887, 7.523], [2.376, 6.126, 6.692], [6.188, 8.374, 8.012], [5.011, 3.895, 6.175], [3.893, 1.505, 10.093], [8.638, 10.122, 13.255], [5.462, 9.822, 13.128], [9.232, 0.253, 6.223], [7.158, 5.702, 10.938], [0.62, 3.277, 16.958], [0.744, 7.982, 7.784], [3.233, 3.182, 7.993], [9.786, 8.64, 7.695], [1.09, 7.527, 9.304], [7.53, 5.58, 8.017], [8.826, 3.444, 6.802], [0.48, 1.343, 7.841], [0.002, 1.269, 6.281], [3.533, 9.895, 5.431], [2.307, 5.557, 10.702], [3.462, 3.5, 6.394], [7.404, 2.807, 6.33], [4.726, 8.61, 7.395], [8.807, 0.345, 8.842], [3.287, 2.171, 5.487], [5.779, 6.466, 10.644], [3.953, 1.818, 8.542], [9.726, 0.234, 12.12], [2.821, 0.724, 6.034], [1.912, 1.428, 11.932], [9.991, 2.781, 5.874], [6.627, 2.591, 13.223], [9.069, 2.975, 8.344], [5.861, 5.685, 14.826], [6.768, 6.92, 7.594], [9.789, 1.638, 8.901], [0.836, 6.633, 6.854], [3.531, 1.614, 11.726], [7.237, 9.408, 7.349], [3.606, 7.861, 10.114], [10.338, 1.942, 10.353], [0.145, 6.645, 12.816], [3.229, 7.18, 5.78], [1.272, 0.677, 5.52], [8.152, 6.352, 11.995], [6.153, 7.254, 14.666], [6.059, 8.755, 9.59], [1.021, 5.124, 20.207], [9.031, 5.272, 20.839], [9.239, 1.886, 20.662], [10.345, 5.101, 24.375], [2.288, 5.107, 24.414], [7.856, 3.359, 22.606], [2.628, 10.261, 20.243], [1.14, -0.149, 23.995], [9.465, 6.848, 18.689], [10.382, 3.35, 22.418], [2.289, 8.6, 24.414], [10.557, 9.718, 18.198], [5.09, 5.113, 24.356], [9.983, -0.191, 20.068], [3.72, 8.605, 22.88], [8.152, 2.38, 18.718], [10.715, 7.04, 20.296], [8.337, 0.345, 18.946], [5.091, 1.612, 24.358], [10.3, 2.99, 18.418], [10.382, 6.853, 22.418], [5.131, 6.857, 22.397], [0.277, 7.51, 16.267], [6.021, 5.11, 19.767], [8.973, 5.108, 22.902], [1.134, 1.096, 20.332], [8.972, 1.608, 22.902], [1.14, 6.853, 23.996], [7.858, 6.86, 22.606], [6.381, -0.139, 23.99], [5.09, 8.61, 24.354], [1.51, 8.519, 17.52], [1.142, 3.352, 23.997], [2.602, -0.147, 22.596], [5.13, 3.356, 22.401], [4.297, 6.477, 18.322], [6.783, 4.544, 15.585], [3.742, 5.158, 20.731], [6.382, 3.36, 23.989], [1.484, 4.682, 17.173], [3.904, 8.646, 20.743], [7.53, 5.11, 24.419], [3.942, 1.391, 20.725], [2.604, 3.356, 22.599], [10.345, 8.609, 24.374], [5.069, 8.065, 16.307], [2.475, 3.21, 19.596], [2.292, 1.602, 24.414], [7.755, 1.928, 16.834], [6.382, 6.86, 23.986], [6.591, 7.664, 20.046], [5.692, 9.521, 17.357], [4.834, 6.892, 20.255], [2.584, 5.124, 18.803], [8.722, 0.536, 14.531], [3.721, 1.605, 22.882], [7.532, 1.612, 24.424], [7.854, -0.138, 22.608], [0.58, 3.086, 20.366], [7.53, 8.612, 24.42], [3.72, 5.108, 22.882], [4.626, 3.249, 20.138], [2.602, 6.856, 22.595], [8.972, 8.611, 22.9], [1.153, 8.902, 20.48], [1.523, 2.105, 16.408], [3.065, 8.236, 16.158], [5.129, -0.142, 22.401], [10.35, 1.602, 24.37], [10.38, -0.151, 22.415], [7.814, 6.138, 19.611], [5.83, 5.063, 17.588], [8.883, 8.553, 13.399], [8.282, 2.746, 14.974], [2.839, 10.027, 18.334], [4.33, 3.788, 18.124], [1.947, 6.224, 14.87], [6.297, 2.342, 19.46], [8.369, 9.601, 16.78], [6.175, 10.2, 20.046], [3.879, 1.21, 16.786], [9.102, 5.894, 16.663], [9.146, 8.553, 20.782], [0.025, 4.885, 11.144], [8.708, 6.11, 14.536], [9.928, 3.84, 15.957], [4.595, 5.708, 15.872], [6.932, 1.429, 10.823], [7.857, 4.518, 18.162]]}, "notes_on_the_results": {"known_limit": "Where our DFT code holds a lanthanide's 4f shell in the core, it uses pslibrary's PAW files with an added f projector. That projector was set by agreement with VASP, so a repeat in VASP isn't wholly independent. "}, "run_times": ["melt and quench of 2 cells with the learned potential PET-MAD, 64 runs (161 atoms): 2,252 to 5,806 s each on 4 vCPUs (AMD EPYC, Intel Xeon).", "r²SCAN relaxation in our DFT code, 127 runs (161 atoms): 147 to 1,047 s each on 16 vCPUs (AMD EPYC, Intel Xeon).", "HSE06 single point in our DFT code, 4 runs (161 atoms): 501 to 868 s each on 16 vCPUs (AMD EPYC, Intel Xeon)."]}